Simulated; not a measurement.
{"formula": "Mg6Au5In", "space_group": "Immm", "property": "plasma frequency and Fermi velocity", "method": {"name": "r²SCAN", "program": "The DFT code and BoltzTraP2 26.3.1", "known_error": "In our tests on 28 metals, its plasma frequencies missed the measured ones by 13% in the median and were mostly too high, most of all in the magnets Fe and FeSn, at 1.7 and 2.6 times the measured."}, "notes": ["BoltzTraP2 interpolated the bands from 2800 irreducible k-points. The sums over the Fermi surface are at 300 K, without spin–orbit coupling. The plasma frequency is Drude's, unscreened. All electrons are taken to have one mean free path λ, which isn't calculated. Correlations that make electrons heavier are left out."], "structure": {"cell": {"a": 4.665, "b": 6.669, "c": 14.009}, "sites": [["Mg", "4g", 0, 0.2286, 0], ["Mg", "8l", 0, 0.2608, 0.3261], ["Au", "2b", 0, 0.5, 0.5], ["Au", "4i", 0, 0, 0.1692], ["Au", "4j", 0.5, 0, 0.3453], ["In", "2c", 0.5, 0.5, 0]], "relaxed_in": "r²SCAN", "starting_structure": "a calculated one from the Alexandria database"}, "values": {"plasma_frequency_eV": 7.59, "rms_fermi_velocity_1e5_m_per_s": 12.2, "resistivity_times_mean_free_path_1e-16_ohm_m2": 10.7, "lowest_plasma_frequency_eV": 7.14, "highest_plasma_frequency_eV": 7.94, "resistivity_times_mean_free_path_along_best_axis_1e-16_ohm_m2": 9.7, "resistivity_times_mean_free_path_along_worst_axis_1e-16_ohm_m2": 12.3}, "ground_state": {"method": "r²SCAN", "program": "dft", "energy_above_hull_meV_per_atom": 23, "magnetic_order": "none"}, "notes_on_the_results": {"notes": ["The plasma frequency is 7.94 eV along a, 7.66 along b and 7.14 along c, with a root mean square of 7.59. On their own k-mesh, these sums have 0.27 states per eV and atom at the Fermi level.", "The resistivity times λ is 9.70 × 10⁻¹⁶ Ω m² along a, 10.5 along b and 12.3 along c, with a harmonic mean of 10.7."]}, "run_times": {"this_property": ["r²SCAN single point with band energies, 12 runs (12 atoms, 192 k-points): from 9 s (bands at 65 k-points) to 33 s (bands at 933 k-points) on 16 vCPUs (AMD EPYC), summing to 4.7 min.", "BoltzTraP2, band interpolation and Boltzmann transport, 5 runs (12 atoms, 8 bands): from 10 s (159 irreducible k-points) to 63 s (2,800 irreducible k-points) on 4 vCPUs (AMD EPYC), summing to 1.9 min.", "Together these used 83 vCPU-minutes."]}}